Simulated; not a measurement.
{"formula": "RbLuSe2", "space_group": "R-3m", "property": "Seebeck coefficient against doping and temperature", "of": {"carriers": "holes"}, "method": {"name": "Boltzmann equation at a constant relaxation time, on HSE06's bands with spin–orbit coupling, as our own script fitted them to its levels and r²SCAN's", "program": "The DFT code and BoltzTraP2 26.3.1", "known_error": "In our only tests with gaps over 1 eV in r²SCAN, on three oxides and TiCoSb, whose gaps reach 2.2 eV, it fell short of all 14 measured coefficients, typically by a third."}, "notes": ["BoltzTraP2 interpolated the bands from 310 k-points that symmetry leaves distinct, and misses further points near the edges by about 1 meV.", "Each mass is that of one parabolic band with as many holes and the same conductivity or Seebeck coefficient.", "The values without an axis are for grains of all orientations side by side.", "While one sign of carrier conducts, the coefficient depends on how the relaxation time changes with energy, and not on its length. The second set of values has scattering in proportion to the density of states, which in doped crystals missed measurements by more, nearly always falling short, and sometimes had the wrong sign.", "The highest power factor is sought among the dopings of 10¹⁷ to 10²¹ per cm³ that give the coefficient the carriers' own sign, and leave the Fermi level within 0.5 eV of the gap.", "Doping only moves the Fermi level in the static crystal's bands, which is crude at 10²¹ per cm³. Phonon drag and polarons are left out, and whether the crystal can be so doped or so heated isn't calculated.", "The remaining notes are on the crystal's structure and ground state.", "The gap in r²SCAN+rVV10 is typically 20 to 30% too narrow, by our tests."], "values": {"net_doping_per_cm3": [1e+18, 1e+19, 1e+20, 1e+21], "seebeck_coefficient_microvolt_per_K": {"300 K": [432, 241, 94, 31], "600 K": [538, 342, 164, 60], "900 K": [603, 406, 220, 89]}, "seebeck_coefficient_with_scattering_by_density_of_states_microvolt_per_K": {"300 K": [361, 173, 42, 1], "600 K": [462, 267, 97, 5], "900 K": [524, 327, 143, 17]}, "seebeck_coefficient_by_axis_microvolt_per_K": {"a": {"300 K": [433, 243, 95, 30], "600 K": [538, 343, 164, 58], "900 K": [603, 406, 219, 87]}, "c": {"300 K": [411, 218, 61, 48], "600 K": [516, 321, 158, 92], "900 K": [612, 416, 242, 130]}}, "conductivity_over_relaxation_time_1e18_per_ohm_m_s": {"300 K": [0.058, 0.56, 4.5, 24], "600 K": [0.045, 0.44, 3.9, 23], "900 K": [0.037, 0.36, 3.3, 22]}, "conductivity_over_relaxation_time_by_axis_1e18_per_ohm_m_s": {"a": {"300 K": [0.083, 0.8, 6.5, 34], "600 K": [0.065, 0.64, 5.6, 33], "900 K": [0.053, 0.52, 4.8, 31]}, "c": {"300 K": [0.0086, 0.081, 0.49, 3.7], "600 K": [0.0054, 0.053, 0.41, 3.6], "900 K": [0.0043, 0.042, 0.38, 3.5]}}, "fermi_level_below_the_valence_band_top_eV": {"300 K": [-0.06, 0.0, 0.1, 0.35], "600 K": [-0.2, -0.07, 0.07, 0.34], "900 K": [-0.35, -0.17, 0.02, 0.32]}, "conductivity_mass_in_electron_masses": {"300 K": [0.49, 0.5, 0.62, 1.2], "600 K": [0.63, 0.64, 0.72, 1.2], "900 K": [0.77, 0.78, 0.85, 1.3]}, "seebeck_mass_in_electron_masses": {"300 K": [0.62, 0.63, 0.72, 1.0], "600 K": [0.7, 0.71, 0.75, 1.0], "900 K": [0.78, 0.78, 0.82, 1.1]}, "highest_power_factor_over_relaxation_time_1e10_W_per_m_K2_s": {"300 K": 4.3, "600 K": 11, "900 K": 19}, "doping_at_that_power_factor_per_cm3": {"300 K": 5e+19, "600 K": 1e+20, "900 K": 3e+20}, "seebeck_coefficient_at_that_power_factor_microvolt_per_K": {"300 K": 130, "600 K": 149, "900 K": 138}, "gap_of_these_bands_eV": 2.59}, "structure": {"cell": {"a": 4.113, "c": 23.645}, "sites": [["Rb", "3a", 0, 0, 0], ["Lu", "3b", 0, 0, 0.5], ["Se", "6c", 0, 0, 0.2314]], "relaxed_in": "r²SCAN+rVV10", "starting_structure": "a measured one from the Crystallography Open Database"}, "ground_state": {"method": "r²SCAN+rVV10", "program": "dft", "energy_above_hull_meV_per_atom": 0, "magnetic_order": "none"}, "notes_on_the_results": {"notes": ["The bands are r²SCAN's, corrected by a fit to HSE06's own levels at 54 k-points. Near the edges the fit misses a point that is left out of it by about 1 meV, on average.", "The bands have a gap of 2.59 eV, against a gap of 2.14 eV in r²SCAN with spin–orbit coupling.", "Within 0.3 eV of their top, the valence bands have maxima at Γ (one valley) and at Γ (one valley, 0.22 eV lower)."]}, "run_times": {"this_property": ["r²SCAN single point, 2 runs (4 atoms): 4 s (100 k-points) and 7 s (392 k-points) on 4 vCPUs (AMD EPYC).", "r²SCAN single point with band energies, 2 runs (4 atoms, 100 k-points): 6 s (bands at 20 k-points) and 7 s (bands at 68 k-points) on 4 vCPUs (AMD EPYC).", "r²SCAN+SOC single point with band energies, 3 runs (4 atoms, 100 k-points): from 6 s (bands at 8 k-points) to 23 s (bands at 12 k-points) on 4 vCPUs, summing to 41 s.", "r²SCAN+SOC single point with band energies, 2 runs (4 atoms, 100 k-points): 15 s (bands at 149 k-points) and 15 s (bands at 141 k-points) on 16 vCPUs (AMD EPYC).", "Gaussian-process model of a hybrid's correction to the bands, 3 runs: 1 to 2 s each on 4 vCPUs (Intel Xeon), summing to 5 s.", "HSE06+SOC single point with band energies, 2 runs (4 atoms, 49 k-points, light settings): 53 s (bands at 20 k-points) and 65 s (bands at 26 k-points) on 16 vCPUs (AMD EPYC).", "BoltzTraP2, band interpolation and Boltzmann transport (4 atoms, 4 bands, 310 irreducible k-points): 4 s on 4 vCPUs (Intel Xeon).", "BoltzTraP2, band interpolation and search for valleys (4 atoms, 4 bands, 310 irreducible k-points): 3 s on 4 vCPUs (Intel Xeon).", "Together these used 45 vCPU-minutes."]}}